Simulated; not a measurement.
{"material": "amorphous Si₈₀Mg₂₀ oxynitride with 80% N", "nominal_atomic_percent": {"Mg": 8.75, "N": 45.0, "O": 11.25, "Si": 35.0}, "how_its_cells_were_made": "The learned potential PET-MAD-S 1.6 cooled 6 melts of about 100 atoms (starting temperature 3600 to 4200 K) at 79 to 91 K/ps, with its pressure corrected to DFT's, to 45% of their starting temperature, and then to 300 K in a few ps. VASP, in r²SCAN+rVV10 without spin, then relaxed each glass's atoms and volume at 0 K. Springs kept the hot anions from pairing. So fast a quench leaves more disorder than a real glass has, and the composition may really crystallise or unmix.", "cell": "Number 3 of 6. One cell's values scatter about the glass's.", "atoms_in_the_cell": {"Mg": 8, "N": 46, "O": 11, "Si": 36}, "structure": {"method": "A learned potential's quench, last relaxed in r²SCAN+rVV10 by our DFT code.", "cubic_cell_side_angstrom": 10.643, "positions_angstrom": {"Mg": [[3.17, 5.8, 6.94], [7.31, 7.82, 0.88], [5.44, 4.38, 2.57], [8.66, 10.55, 2.49], [3.22, 1.01, 7.61], [4.88, 3.56, 5.26], [1.35, 4.33, 1.44], [6.64, 6.65, 5.99]], "N": [[4.59, 10.18, 0.85], [4.24, 6.22, 9.02], [6.49, 1.16, 5.31], [0.09, 3.79, 9.31], [10.6, 1.83, 3.2], [5.25, 3.98, 9.5], [6.9, 9.71, 1.7], [8.39, 8.29, 8.98], [8.02, 2.14, 2.64], [2.07, 10.5, 10.0], [5.91, 1.83, 0.93], [2.5, 4.51, 10.5], [8.36, 6.57, 2.32], [6.96, 5.97, 7.86], [4.26, 1.97, 4.13], [7.22, 0.09, 9.77], [2.34, 3.49, 2.98], [2.81, 2.76, 8.34], [8.53, 2.36, 10.45], [8.02, 1.77, 7.61], [4.61, 5.57, 1.2], [0.61, 8.68, 9.21], [4.64, 7.83, 2.73], [4.93, 7.77, 5.85], [10.31, 1.2, 6.25], [5.15, 1.66, 7.7], [9.75, 6.39, 8.28], [9.93, 4.13, 6.71], [9.77, 4.21, 1.39], [1.91, 0.7, 4.57], [10.39, 10.44, 1.11], [5.99, 8.22, 9.9], [3.72, 8.81, 8.36], [4.93, 9.9, 3.83], [1.64, 10.19, 7.17], [9.95, 8.94, 6.72], [2.26, 6.38, 2.73], [9.98, 0.34, 8.9], [2.49, 8.49, 4.7], [1.67, 5.64, 5.12], [6.35, 9.81, 7.41], [2.34, 0.91, 1.95], [4.0, 10.4, 6.08], [4.74, 4.45, 7.01], [8.74, 2.7, 4.9], [9.92, 4.81, 3.94]], "O": [[7.13, 4.25, 1.36], [3.34, 7.77, 0.33], [10.55, 7.5, 4.14], [4.24, 5.08, 4.17], [9.07, 9.72, 4.19], [1.54, 5.17, 7.93], [8.43, 7.15, 5.05], [1.07, 3.09, 5.23], [6.44, 3.73, 4.14], [0.61, 2.31, 0.63], [8.11, 6.04, 10.45]], "Si": [[0.6, 1.11, 1.76], [4.94, 0.61, 4.8], [7.25, 2.33, 4.25], [6.2, 0.25, 0.54], [2.39, 10.05, 5.54], [9.22, 6.34, 3.72], [3.68, 6.86, 1.7], [0.3, 4.5, 5.32], [10.55, 10.56, 7.27], [4.82, 9.12, 6.95], [8.43, 1.17, 9.2], [4.39, 7.78, 9.66], [9.18, 2.51, 6.5], [10.53, 4.93, 8.06], [6.53, 0.98, 7.07], [2.71, 4.93, 3.73], [2.13, 9.35, 8.65], [1.58, 7.14, 4.15], [5.31, 9.39, 2.26], [0.27, 10.18, 10.17], [9.42, 8.55, 5.15], [5.52, 5.25, 8.32], [4.11, 4.97, 10.36], [7.33, 2.6, 1.1], [9.99, 3.17, 0.03], [3.07, 0.15, 0.68], [2.8, 1.88, 3.37], [4.5, 3.11, 8.2], [9.94, 8.08, 8.27], [1.86, 3.88, 9.11], [9.41, 3.13, 3.27], [0.53, 1.6, 4.83], [8.12, 6.57, 8.89], [6.95, 9.24, 8.96], [4.29, 8.37, 4.35], [8.42, 5.27, 1.24]]}}, "density": {"method": "The volume that VASP's r²SCAN+rVV10 gave after the learned potential's quench.", "known_error": "It was 4% from the measured density (root mean square) in 45 oxide glasses and dense films.", "g_per_cm3": 2.79}, "thermal_conductivity": {"method": "Calculated by the harmonic theory of Allen and Feldman, in r²SCAN+rVV10 without spin, by our plane-wave PAW DFT code. That relaxed the cell's atoms again at its volume, to 0.003 eV/Å, and found its force constants by perturbation theory, at 500 eV and Γ. They were interpolated to 4×4×4 wavevectors, with the long-ranged forces of the Born charges. A mode's diffusivity sums its couplings to the others by the heat flux, and we gave that sum's delta function a Gaussian's standard deviation of 1.7 meV, which is four spacings of the lower half of the modes. The modes have Bose–Einstein statistics, and the structure is frozen at every temperature. Anharmonicity, the long free paths of sound waves, any electrons' heat and a film's interfaces are left out.", "known_error": "It usually reads low, and it failed its check on films. For about 55 bulk oxide glasses at room temperature, it gave a median 0.8 of the measured value, and 0.65 to 1.1 for eight in ten. About a quarter of those were measured as diffusivities, which we multiplied by our own heat capacities. For 19 oxide and nitride films the median was 0.8 too, but that range was 0.5 to 1.6, and it predicted the changes between one laboratory's films no better than assuming none. In–Zn and In–Ga–Zn oxides read 0.45 to 0.75, and no oxide of Hf or Zr could be checked. Other temperatures are nearly unchecked, and the cold values can be much lower still, as Si₃N₄'s was at 100 K.", "at_300_k_w_per_m_k": 1.23, "along_x_y_and_z_at_300_k_w_per_m_k": [1.18, 1.15, 1.36], "by_temperature_w_per_m_k": {"100 K": 0.46, "150 K": 0.739, "200 K": 0.952, "250 K": 1.11, "300 K": 1.23, "400 K": 1.38, "500 K": 1.48, "600 K": 1.54}}, "dielectric_response": {"method": "Perturbation theory in r²SCAN+rVV10 by our DFT code, on a shifted 2×2×2 mesh, with the ions' part from the harmonic modes at Γ. One soft mode can dominate that part in a cell.", "known_error": "These weren't themselves checked against measurements. In 356 oxide cells both constants were a median 2% above those of a method in VASP, whose static constant erred by about 25% against measured oxides. That one was 1.6 to 1.8 times too high for five of nine films with much La or Zr, and only 0.4 to 0.6 of the four highest measured constants, those of Nb₂O₅, SrTa₂O₆, LaLuO₃ and a bismuth borate.", "electronic_dielectric_constant": 3.62, "static_dielectric_constant": 8.62, "mean_born_charges_e": {"Mg": 2.13, "N": -2.34, "O": -1.98, "Si": 3.12}}, "run_times": ["r²SCAN+rVV10 relaxation, perturbation theory with a field and Allen–Feldman sums in our DFT code (101 atoms): 395 s on 16 vCPUs (AMD EPYC)."]}